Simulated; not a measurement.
{"formula": "SrAg2F8", "space_group": "I-4", "property": "refractive index and optical absorption", "method": {"name": "r²SCAN by independent particles, moved to HSE06's gap, without excitons, local fields, phonons or spin–orbit coupling", "program": "dft", "known_error": "In our tests on 54 crystals with direct gaps over 1.2 eV, it missed the refractive index measured below the gap by 3% on average, while Abbe numbers were about a quarter too high, and absorption near the edge was often only half the measured."}, "notes": ["If this gap lies between the filled and the empty d levels of Ag, excitations within that shell can absorb light far below it.", "The onsets share the error of HSE06's gap. In our one test on a compound with trivalent Cu, Ag or Au, the mixed-valent AgO, HSE06's gap was a few tenths of an eV narrower than the measured one, though it often overstates other metals' gaps between d levels.", "Coordinates of k are in the reciprocal axes of the conventional cell.", "The remaining notes are on the crystal's structure and ground state.", "In our tests on oxides and fluorides of Cu or Ag that is beyond divalent, the gap in r²SCAN was typically 45 to 65% narrower than HSE06's, which may itself be too wide."], "values": {"refractive_index_at_long_wavelengths": 1.75, "electronic_permittivity": 3.06, "refractive_index_at_589_nm": 1.8, "refractive_index_at_589_nm_by_polarisation": {"across c": 1.9, "along c": 1.61}, "birefringence_at_long_wavelengths": 0.254, "birefringence_at_589_nm": 0.29, "abbe_number": 18, "onset_of_direct_absorption_at_1_per_μm_eV": 3.84, "onset_above_band_gap_eV": 0.02, "onset_of_direct_absorption_at_10_per_μm_eV": 3.96, "direct_absorption_at_589_nm_per_μm": 0, "efficiency_of_an_ideal_solar_cell_0.5_μm_thick_by_direct_absorption_percent": 0.2}, "structure": {"cell": {"a": 9.477, "c": 7.019}, "sites": [["Ag", "8g", 0.1615, 0.2213, 0.618], ["Sr", "2a", 0, 0, 0], ["Sr", "2c", 0, 0.5, 0.25], ["F", "8g", 0.0217, 0.8359, 0.7089], ["F", "8g", 0.0435, 0.7674, 0.2894], ["F", "8g", 0.0939, 0.4021, 0.5458], ["F", "8g", 0.1557, 0.233, 0.014]], "relaxed_in": "r²SCAN", "starting_structure": "a guess, made by putting other elements into another crystal's structure, and relaxing or resizing it with learned potentials"}, "ground_state": {"method": "r²SCAN", "program": "dft", "energy_above_hull_meV_per_atom": 0, "magnetic_order": "none"}, "notes_on_the_results": {"notes": ["Every transition is moved up by 1.61 eV, which makes the least direct gap 3.82 eV, as in HSE06. That is also its band gap.", "The transition across r²SCAN's least direct gap, at the zone-boundary point k = (0.5, 0.5, 0), is forbidden or nearly so: its Kane energy 2|p|²/m is under 0.01 eV. The first transition at that point whose mean Kane energy is 1 eV or more lies 2.48 eV higher.", "The polarisations' onsets lie close together: their spread, from where one reaches 1 per μm to where all do, is 0.03 eV.", "Up to 11 eV, the mean ε₂, smoothed by 0.1 eV, has peaks of 1.4 at 4.1 eV, 2.8 at 5.3 eV and 7.3 at 6.4 eV.", "In hindsight, the test on AgO probably shows no error of HSE06's."]}, "run_times": {"this_property": ["HSE06 single point with band energies (22 atoms, 45 k-points, bands at 6 k-points): 57 s on 16 vCPUs (AMD EPYC).", "r²SCAN single point with independent-particle optics (22 atoms, 4×4×4 k-mesh, 182 bands, k·p interpolation between the k-points): 74 s on 4 vCPUs (AMD EPYC).", "r²SCAN single point with independent-particle optics (22 atoms, 4×4×4 k-mesh, 1 k-point for the optics, 42 empty bands): 42 s on 4 vCPUs (AMD EPYC).", "Together these used 23 vCPU-minutes."]}}